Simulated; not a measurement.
{"material": "amorphous SiO₂/largely crystalline HfO₂ with an oxide layer of 75% Sn and 25% Ca", "family": "dipole layers between amorphous silica and largely crystalline hafnia", "design": {"dopant": "Ca", "codopant": "Sn", "share": 75}, "added_cations_1e14_per_cm2": {"Ca": 1.81, "Sn": 5.44}, "method": "Learned potentials made this structure. NEP89 quenched the two films, and PET-MAD relaxed them, and then, with every mass set to 25 u, melted the middle of the stack at 5000 K, held it at 3200 K for 4.5 ps, cooled it to 1400 K in 9 ps and then to 100 K, and relaxed it. r²SCAN at 500 eV (PAW, Γ point, dipole correction) then relaxed it for up to 12 steps, towards 0.12 eV/Å. Atoms tagged 0 stayed where the potentials put them, and those tagged 2 moved as one body. The undoped stacks' and crystalline oxides' values were calculated beforehand in the DFT code, with the same PAW files. A threshold shift is the vacuum step of a blank, which is the same stack with a layer of HfO₂, less this stack's.", "check_against_measurements": "This method missed its check: for six elements, differences between mean shifts were 0.32 V off, where 0.25 was allowed and predicting no change gives 0.44. That supports a large change's direction, and not its size. The other quantities are unchecked. No measured shift was compared for Ca. No measured shift was compared for Sn.", "limits": "There is no silicon channel, gate metal or fixed charge, and the layer was put at the interface by hand. The potentials have no explicit long-range electrostatics. PET-MAD's energies favour large dipoles more than r²SCAN's do, so it probably exaggerates differences between layers. The slab's free faces can set its gap. The melt's height is fixed by an assumed volume for each oxide, which the added thickness mostly repeats.", "note": "This is one small glass. Its step scatters from glass to glass by 0.6 to 1.2 V, depending on the layer, so only the mean of many is a prediction. A state's shares are as the DFT code divides it among the atoms, and another division would give other shares.", "zero_of_the_shifts": "The blank only adds HfO₂ to HfO₂, which should shift nothing, yet its vacuum step lies 0.26 ± 0.05 V from that of the stack with no layer, for an unknown cause. So the zero of these shifts is unsure by about that much, and those from the blank were mostly more negative than the measured ones. This layer's mean shift is negative from the blank and positive from the stack with no layer, so the calculation doesn't show which way it moves a threshold.", "threshold_shift_of_all_cells_V": {"mean": -0.205, "standard_error": 0.081, "cells": 120, "mean_from_the_stack_with_no_layer": 0.043}, "r2SCAN": {"vacuum_step_hafnia_less_silica_eV": -1.369, "slab_gap_eV": 2.596, "highest_filled_state_shares": {"O": 0.96, "Si": 0.0, "Hf": 0.02, "Ca": 0.0, "Sn": 0.02}, "lowest_empty_state_shares": {"O": 0.57, "Si": 0.04, "Hf": 0.03, "Ca": 0.01, "Sn": 0.35}, "threshold_shift_V": 0.198, "largest_force_left_eV_per_angstrom": 0.097, "dopants": {"Ca": {"effective_coordination_number": 4.02, "oxygen_bond_angstrom": 2.333, "share_of_its_oxygens_on_Si": 0.14, "share_of_its_oxygens_on_Hf": 0.86}, "Sn": {"effective_coordination_number": 5.04, "oxygen_bond_angstrom": 2.046, "share_of_its_oxygens_on_Si": 0.26, "share_of_its_oxygens_on_Hf": 0.7}}, "Si_O_Si_bridges": 44, "oxygens_on_one_Si": 8, "O_O_bonds": 0}, "structure_from_the_learned_potentials": {"cell_angstrom": [10.5, 10.5, 29.0], "elements": "O O O O O Si Si O O O O O O O Si O O Si O O O Si Si Si Si O O Si O O O Si O Si O O O O O O O Si O O O Si O Si O O Si Si O O Si O Si O O Si Si O O O Si O Si O O Si O Si Hf Hf Hf Hf Hf O O O O Hf O O Hf O Hf Hf Hf O O O O Hf O Hf O O O O O O O O O O O O O O O Hf Hf O Hf O Hf O O O Hf O Hf O O O O Hf O Hf O Hf Hf Hf O O O O O O O O O Hf O Ca O O Ca O O O Sn Sn O O Sn O O O O Sn Sn O O Sn", "tags": "1110111100111110000111101000101100000110110110000100000100101100011000012121212121222121221112221112222122112112122122121111221111112122122122111111111111111111111111", "positions_angstrom": [[3.378, 8.144, 13.486], [2.508, 8.446, 10.817], [2.116, 4.714, 10.148], [6.349, 4.383, 5.793], [7.005, 8.976, 9.319], [3.081, 7.512, 11.996], [1.77, 3.812, 11.479], [4.498, 6.994, 11.44], [3.03, 7.819, 6.145], [0.044, 4.913, 8.523], [10.282, 0.282, 9.997], [5.636, 2.742, 12.745], [8.311, 9.966, 11.571], [6.038, 5.048, 11.503], [2.844, 8.015, 15.034], [4.617, 9.996, 6.313], [5.6, 1.878, 5.799], [1.66, 4.864, 8.579], [2.139, 3.711, 7.547], [1.658, 6.697, 12.359], [7.205, 7.526, 11.462], [6.498, 3.512, 11.651], [2.509, 9.21, 9.403], [7.954, 4.515, 6.057], [5.988, 6.526, 10.945], [3.749, 8.804, 8.494], [10.024, 2.492, 7.479], [2.183, 3.877, 5.926], [6.507, 2.847, 10.129], [4.959, 3.397, 7.872], [0.416, 9.822, 12.361], [9.444, 3.134, 11.536], [3.728, 3.622, 5.496], [8.817, 10.15, 6.193], [9.662, 0.844, 5.461], [1.021, 2.878, 5.331], [1.15, 9.013, 8.492], [1.68, 2.289, 10.949], [6.217, 6.512, 9.329], [2.187, 6.271, 7.984], [2.733, 3.849, 12.794], [3.016, 1.374, 10.848], [5.723, 0.973, 8.272], [9.436, 8.37, 9.915], [2.643, 0.239, 9.789], [6.803, 7.678, 8.344], [1.872, 5.429, 5.518], [10.202, 9.527, 8.975], [5.679, 7.827, 7.175], [3.181, 9.431, 15.81], [5.149, 3.364, 6.244], [10.038, 2.383, 5.851], [9.385, 9.998, 7.694], [8.171, 4.303, 7.672], [5.798, 0.552, 6.69], [4.086, 2.274, 10.045], [9.48, 3.697, 8.42], [8.848, 3.365, 5.311], [9.672, 1.648, 12.167], [4.233, 8.568, 6.98], [7.963, 8.704, 10.618], [9.319, 3.138, 9.922], [7.244, 10.468, 6.31], [8.555, 5.945, 5.54], [9.135, 7.288, 6.26], [0.214, 4.071, 12.036], [5.358, 2.363, 9.076], [8.223, 7.359, 7.619], [0.26, 7.228, 6.437], [1.817, 6.752, 6.473], [8.934, 8.699, 5.458], [9.803, 0.17, 11.546], [0.939, 1.368, 23.253], [2.804, 6.648, 18.104], [3.534, 3.118, 22.168], [0.007, 8.699, 19.572], [8.782, 6.618, 22.145], [3.782, 3.095, 20.069], [2.417, 4.866, 21.873], [6.355, 6.556, 19.752], [7.662, 4.869, 21.86], [8.169, 4.706, 15.959], [4.905, 3.122, 23.642], [7.347, 10.112, 23.678], [6.199, 1.366, 23.264], [9.013, 10.184, 20.067], [3.535, 6.62, 22.165], [5.249, 4.804, 19.397], [8.78, 10.118, 22.144], [2.091, 3.115, 23.689], [9.145, 8.122, 13.942], [5.478, 7.772, 15.346], [8.875, 1.265, 18.012], [6.199, 4.868, 23.262], [10.149, 3.117, 23.62], [0.943, 4.865, 23.255], [4.409, 3.758, 15.432], [9.712, 3.776, 15.224], [0.958, 2.069, 17.499], [4.944, 1.374, 21.683], [4.944, 8.368, 21.681], [7.348, 6.618, 23.676], [2.09, 6.618, 23.682], [6.237, 5.532, 17.409], [7.663, 8.367, 21.857], [10.191, 1.371, 21.663], [3.797, 4.763, 17.998], [1.304, 5.032, 18.292], [10.192, 8.372, 21.665], [3.499, 0.933, 12.318], [7.626, 9.948, 16.14], [6.201, 8.365, 23.26], [7.858, 6.768, 18.31], [7.347, 3.119, 23.678], [0.943, 8.369, 23.253], [3.747, 6.634, 19.927], [3.532, 10.121, 22.164], [4.903, 10.121, 23.636], [6.56, 8.471, 17.99], [2.088, 10.118, 23.686], [4.885, 1.198, 19.552], [1.223, 7.649, 18.487], [10.257, 1.461, 19.46], [1.215, 7.868, 14.96], [10.15, 6.619, 23.619], [4.903, 6.619, 23.641], [0.971, 3.071, 19.901], [5.176, 8.4, 19.601], [3.224, 6.586, 15.869], [1.864, 0.642, 16.399], [2.232, 1.864, 14.912], [10.11, 4.703, 19.522], [8.78, 3.119, 22.145], [7.694, 10.236, 18.411], [2.416, 1.37, 21.87], [10.192, 4.866, 21.667], [0.966, 10.36, 19.187], [2.418, 8.372, 21.872], [4.942, 4.872, 21.682], [3.798, 10.073, 20.026], [10.147, 10.124, 23.618], [7.663, 1.367, 21.867], [8.769, 4.924, 18.024], [5.356, 9.382, 16.365], [4.124, 8.274, 17.866], [1.269, 3.962, 14.576], [7.263, 2.907, 16.181], [8.053, 3.631, 12.142], [9.038, 1.598, 15.816], [3.561, 1.737, 17.739], [9.12, 8.639, 18.044], [9.241, 6.654, 19.929], [5.431, 2.39, 16.692], [5.22, 5.761, 15.639], [8.982, 3.126, 20.073], [6.327, 10.193, 19.941], [0.398, 8.044, 13.151], [0.113, 10.252, 15.922], [6.808, 5.26, 14.637], [5.828, 0.566, 17.71], [5.883, 3.0, 18.71], [9.194, 8.68, 15.868], [2.384, 3.281, 18.51], [4.957, 0.999, 15.241], [8.54, 6.833, 16.335], [4.032, 2.204, 13.786]]}, "structure_after_r2SCAN": {"cell_angstrom": [10.5, 10.5, 29.0], "elements": "O O O O O Si Si O O O O O O O Si O O Si O O O Si Si Si Si O O Si O O O Si O Si O O O O O O O Si O O O Si O Si O O Si Si O O Si O Si O O Si Si O O O Si O Si O O Si O Si Hf Hf Hf Hf Hf O O O O Hf O O Hf O Hf Hf Hf O O O O Hf O Hf O O O O O O O O O O O O O O O Hf Hf O Hf O Hf O O O Hf O Hf O O O O Hf O Hf O Hf Hf Hf O O O O O O O O O Hf O Ca O O Ca O O O Sn Sn O O Sn O O O O Sn Sn O O Sn", "tags": "1110111100111110000111101000101100000110110110000100000100101100011000012121212121222121221112221112222122112112122122121111221111112122122122111111111111111111111111", "positions_angstrom": [[3.379, 8.32, 13.232], [2.473, 8.588, 10.764], [2.16, 4.744, 10.12], [6.349, 4.383, 5.793], [7.014, 8.977, 9.313], [3.129, 7.572, 11.816], [1.725, 3.869, 11.438], [4.522, 7.052, 11.264], [3.03, 7.819, 6.145], [0.044, 4.913, 8.523], [10.27, 0.321, 9.949], [5.615, 2.732, 12.629], [8.298, 10.046, 11.518], [5.994, 5.057, 11.445], [2.812, 8.214, 14.747], [4.617, 9.996, 6.313], [5.6, 1.878, 5.799], [1.66, 4.864, 8.579], [2.139, 3.711, 7.547], [1.775, 6.665, 12.16], [7.204, 7.541, 11.438], [6.49, 3.536, 11.583], [2.505, 9.3, 9.331], [7.954, 4.515, 6.057], [6.02, 6.532, 10.891], [3.749, 8.804, 8.494], [10.024, 2.492, 7.479], [2.183, 3.877, 5.926], [6.529, 2.858, 10.077], [4.959, 3.397, 7.872], [0.434, 9.933, 12.314], [9.426, 3.197, 11.495], [3.728, 3.622, 5.496], [8.817, 10.15, 6.193], [9.662, 0.844, 5.461], [1.021, 2.878, 5.331], [1.15, 9.013, 8.492], [1.635, 2.348, 10.88], [6.276, 6.475, 9.29], [2.187, 6.271, 7.984], [2.684, 3.887, 12.75], [2.958, 1.428, 10.713], [5.723, 0.973, 8.272], [9.458, 8.385, 9.955], [2.607, 0.357, 9.582], [6.803, 7.678, 8.344], [1.872, 5.429, 5.518], [10.202, 9.527, 8.975], [5.679, 7.827, 7.175], [3.141, 9.623, 15.509], [5.149, 3.364, 6.244], [10.038, 2.383, 5.851], [9.385, 9.998, 7.694], [8.171, 4.303, 7.672], [5.798, 0.552, 6.69], [4.078, 2.343, 10.014], [9.48, 3.697, 8.42], [8.848, 3.365, 5.311], [9.653, 1.711, 12.167], [4.233, 8.568, 6.98], [7.964, 8.732, 10.626], [9.269, 3.107, 9.893], [7.244, 10.468, 6.31], [8.555, 5.945, 5.54], [9.135, 7.288, 6.26], [0.167, 4.18, 11.877], [5.362, 2.37, 9.061], [8.223, 7.359, 7.619], [0.26, 7.228, 6.437], [1.817, 6.752, 6.473], [8.934, 8.699, 5.458], [9.801, 0.244, 11.498], [1.168, 1.668, 22.734], [2.999, 6.894, 17.68], [3.763, 3.418, 21.65], [0.15, 8.967, 19.025], [9.011, 6.918, 21.626], [3.999, 3.4, 19.587], [2.646, 5.167, 21.354], [6.568, 6.844, 19.297], [7.891, 5.169, 21.342], [8.28, 4.928, 15.499], [5.133, 3.422, 23.123], [7.576, 10.412, 23.16], [6.428, 1.667, 22.746], [9.267, 10.527, 19.517], [3.764, 6.92, 21.647], [5.467, 5.071, 18.926], [9.009, 10.418, 21.625], [2.32, 3.416, 23.171], [9.184, 8.076, 13.47], [5.518, 7.988, 14.916], [9.023, 1.544, 17.407], [6.428, 5.168, 22.743], [10.378, 3.418, 23.101], [1.172, 5.166, 22.736], [4.442, 3.964, 15.127], [9.826, 3.997, 14.808], [1.082, 2.449, 17.029], [5.173, 1.674, 21.164], [5.173, 8.668, 21.163], [7.577, 6.918, 23.157], [2.318, 6.918, 23.163], [6.379, 5.792, 16.979], [7.892, 8.668, 21.339], [10.42, 1.672, 21.145], [3.972, 5.039, 17.571], [1.473, 5.26, 17.692], [10.421, 8.672, 21.146], [3.44, 0.904, 12.147], [7.712, 10.151, 15.584], [6.429, 8.666, 22.741], [8.014, 7.037, 17.835], [7.576, 3.419, 23.159], [1.172, 8.669, 22.734], [3.969, 6.905, 19.466], [3.761, 10.421, 21.646], [5.132, 10.421, 23.118], [6.727, 8.738, 17.492], [2.317, 10.419, 23.167], [5.103, 1.477, 19.07], [1.398, 7.838, 18.124], [10.395, 1.798, 18.859], [1.191, 7.999, 14.657], [10.379, 6.919, 23.101], [5.132, 6.92, 23.123], [1.169, 3.361, 19.424], [5.381, 8.68, 19.106], [3.285, 6.782, 15.509], [1.774, 0.673, 16.208], [2.308, 1.941, 14.743], [10.32, 5.012, 18.99], [9.009, 3.419, 21.626], [7.879, 10.504, 17.875], [2.645, 1.67, 21.351], [10.42, 5.166, 21.148], [1.087, 10.619, 18.251], [2.647, 8.672, 21.353], [5.171, 5.173, 21.164], [3.997, 10.359, 19.515], [10.376, 10.424, 23.1], [7.892, 1.668, 21.348], [8.937, 5.204, 17.539], [5.464, 9.636, 15.879], [4.285, 8.512, 17.418], [1.507, 4.095, 14.84], [7.352, 3.135, 15.666], [8.03, 3.668, 12.11], [9.038, 1.789, 15.086], [3.735, 1.969, 17.375], [9.273, 8.87, 17.526], [9.458, 6.966, 19.413], [5.556, 2.606, 16.246], [5.311, 5.979, 15.235], [9.192, 3.417, 19.516], [6.565, 10.453, 19.454], [0.472, 8.032, 12.779], [0.092, 10.45, 15.432], [6.864, 5.475, 14.198], [6.014, 0.812, 17.245], [6.092, 3.267, 18.232], [9.254, 8.862, 15.321], [2.593, 3.533, 18.056], [5.053, 1.106, 14.895], [8.604, 7.054, 15.85], [3.934, 2.247, 13.546]]}, "run_times": ["melt and quench of 2 cells with the learned potential PET-MAD, 64 runs (166 atoms): 2,030 to 5,473 s each on 4 vCPUs (AMD EPYC, Intel Xeon).", "r²SCAN relaxation, 126 runs (166 atoms): 122 to 878 s each on 16 vCPUs (AMD EPYC, Intel Xeon).", "HSE06 single point, 4 runs (166 atoms): 543 to 712 s each on 16 vCPUs (AMD EPYC, Intel Xeon)."]}